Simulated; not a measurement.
{"material": "Hf0.5Zr0.5O2 with Ga on 3.12% of the cation sites and P on 3.12% of the cation sites, stress-free", "series": ["Hf0.5Zr0.5O2 with 1 Ga on cation sites and 1 X on cation sites, in a cell of 32 formula units, stress-free: the element X changes", "Hf0.5Zr0.5O2 with 1 X on cation sites and 1 P on cation sites, in a cell of 32 formula units, stress-free: the element X changes", "Fluorite oxides with 1 Ga on cation sites and 1 P on cation sites, in a cell of 32 formula units, stress-free: the host changes", "Hf0.5Zr0.5O2 with n Ga on cation sites and n P on cation sites, in a cell of 32 formula units, stress-free: the number n changes"], "method": "Plane-wave PAW DFT in our DFT code, with static nuclei, in a neutral periodic cell of 32 formula units, Hf15Zr15GaPO64. Structures were searched with the learned potential PET-MAD, which also proposed the steps, and relaxed on r²SCAN+rVV10's forces at the k-point (¼, ¼, ¼). Values in r²SCAN, PBEsol and LDA are each relaxed again in that functional, on its own lattice, and HSE06's are single points on the r²SCAN+rVV10 structures. Energies, gaps and charges are taken on four k-points that include Γ, after a search for lower electronic states, which also tries spin in the main method, and in the others if the gap is narrow. A gap is between the last filled and the first empty level there, a defect's included. The smooth cutoff is centred at 570 eV, or 510 eV in HSE06. The cell's edges are free and its angles held, but for the monoclinic phase's own. The polar phase's long axis is a, its polar and spacer layers alternate along b, and its polar axis is c. Space groups are those of the pure oxides. Each phase was tested for a plateau by relaxing its atoms further, towards 0.001 eV/Å, and then its cell if they moved, and any fall of over 0.5 meV per formula unit was kept. The cations are in one fixed quasi-random arrangement. VASP 6.6.1 repeated the r²SCAN+rVV10 points at (¼, ¼, ¼) and 600 eV. Coordinations are Hoppe's effective ones, with their weighted bond lengths. The search for the tetragonal phase leans against forms in which Hf and Zr lose their eighth bond, and of two searches for a sevenfold phase, one that keeps it whole is preferred to one that half collapses. Two cells' levels are lined up by the mean electrostatic potential at their O atoms. There is no vibrational, surface or interface energy.", "known_errors": ["The checks against measurements give mean differences, for r²SCAN+rVV10 unless another method is named. Our marks were set beforehand. A value's is in brackets, and changes between compositions or stresses have to be within 50% of their size, with 80% going the right way.", "The polar phase's lattice constants, against measured ones of HfO2 with Ce, Y or Zr and of ZrO2: 0.6% off on 16 values (mark 1%). This met our marks.", "The HSE06 gap, against a film of Hf0.5Zr0.5O2: 6% too high on 1 value (mark 10%). This met our marks.", "The tetragonal phase's energy over the monoclinic's at 0 K, against the heats of that change in hot HfO2 and ZrO2: 28% too high on 2 values (mark 30%); the change is 98% off. This missed our marks.", "Whether the dopants with which one lab found a high remanent polarisation (Y, La, Sr, Ba, Nd, Sm and Er) favour polar over monoclinic HfO2, at 6.25%, more than those with a low one (Al, Ga, In, Mg, Co and Ni): 42 of 42 pairs go the right way. This met our marks. The order within either group wasn't tested.", "Which way HfO2's phases move with more Y, Sr, Ba, Mg or Ce, against experiment: 5 of 6 go the right way. This met our marks. The wrong one is Mg's.", "Other dopants weren't checked, nor the effects of vacancies or strain.", "VASP's r²SCAN+rVV10 differs by 6% on 23 energies (of 36 meV per formula unit on average).", "In undoped crystals, on 33 energies (of 47 meV per formula unit on average), the differences from the RPA are 6% for r²SCAN+rVV10, 33% for r²SCAN, 13% for PBEsol, 35% for LDA and 50% for HSE06.", "A doped cell's stress-free phases are searched twice, the second time harder. So a lower form may remain.", "Another quasi-random arrangement of the dopants changed 84 energies between phases by 24% on average, and 28 meV per formula unit at most."], "energy_over_the_polar_phase_meV_per_formula_unit": {"monoclinic (P2₁/c)": {"r²SCAN+rVV10": -42.9, "r²SCAN": -59.2, "PBEsol": -58.5, "LDA": -47.0, "HSE06": -72.8, "r²SCAN+rVV10 in VASP": -43.3, "methods_agree_on_the_sign": "yes"}, "antipolar orthorhombic (Pbca)": {"r²SCAN+rVV10": 1.0, "r²SCAN": 5.2, "PBEsol": 1.8, "LDA": 0.3, "HSE06": 6.8, "r²SCAN+rVV10 in VASP": 0.0, "methods_agree_on_the_sign": "too close to tell"}, "tetragonal (P4₂/nmc)": {"r²SCAN+rVV10": -28.8, "r²SCAN": -24.5, "PBEsol": -26.3, "LDA": -39.3, "HSE06": -26.5, "r²SCAN+rVV10 in VASP": -28.0, "methods_agree_on_the_sign": "yes"}}, "lowest_of_these": {"r²SCAN+rVV10": "monoclinic", "r²SCAN": "monoclinic", "PBEsol": "monoclinic", "LDA": "monoclinic", "HSE06": "monoclinic", "r²SCAN+rVV10 in VASP": "monoclinic"}, "r²SCAN+rVV10_over_the_polar_phase_in_two_other_quasi_random_arrangements_searched_once_meV_per_formula_unit": [{"monoclinic": -25.9, "antipolar": 11.8, "tetragonal": -22.4}, {"monoclinic": -32.6, "antipolar": 16.8, "tetragonal": -27.1}], "changes": {"from": "Hf0.5Zr0.5O2, stress-free", "the monoclinic (P2₁/c) phase's energy over the polar phase's, in meV per formula unit": {"r²SCAN+rVV10": -4.0, "r²SCAN": -3.5, "PBEsol": -2.1, "LDA": -2.8, "HSE06": -7.2, "methods_agree_on_the_sign": "yes"}, "the antipolar orthorhombic (Pbca) phase's energy over the polar phase's, in meV per formula unit": {"r²SCAN+rVV10": 17.8, "r²SCAN": 18.2, "PBEsol": 15.8, "LDA": 16.2, "HSE06": 17.3, "methods_agree_on_the_sign": "yes"}, "the tetragonal (P4₂/nmc) phase's energy over the polar phase's, in meV per formula unit": {"r²SCAN+rVV10": -82.7, "r²SCAN": -80.9, "PBEsol": -76.8, "LDA": -78.5, "HSE06": -80.7, "methods_agree_on_the_sign": "yes"}, "the polar phase's gap, in eV": {"r²SCAN+rVV10": -0.19, "r²SCAN": -0.18, "PBEsol": -0.16, "LDA": -0.19, "HSE06": -0.19, "methods_agree_on_the_sign": "yes"}, "the polar phase's last filled and first empty levels, in eV": {"HSE06": [0.12, -0.06]}}, "phases": {"polar orthorhombic (Pca2₁)": {"search": "PET-MAD relaxed 59 starts, of which 53 kept this phase, and r²SCAN+rVV10 refined 3.", "r²SCAN+rVV10": {"a_b_c_A": [5.265, 5.035, 5.064], "volume_per_cation_site_A3": 33.56, "by_element": {"Ga": {"coordination": 5.0, "bond_A": 1.992, "bader_charge_e": 2.0}, "Hf": {"coordination": 6.5, "bond_A": 2.119, "bader_charge_e": 2.73}, "Zr": {"coordination": 6.5, "bond_A": 2.138, "bader_charge_e": 2.69}, "P": {"coordination": 4.0, "bond_A": 1.567, "bader_charge_e": 3.84}, "O": {"coordination": 3.1, "bond_A": 2.087, "bader_charge_e": -1.36}}, "mean_anion_shifts_from_fluorite_A": {"tetragonal_along_a": 0.371, "polar_along_c": 0.242, "antipolar_along_c": 0.282}, "rms_shift_from_the_pure_phase_A": 0.19}, "r²SCAN": {"a_b_c_A": [5.286, 5.047, 5.078]}, "PBEsol": {"a_b_c_A": [5.256, 5.03, 5.058]}, "LDA": {"a_b_c_A": [5.207, 4.991, 5.015]}, "gap_eV": {"r²SCAN+rVV10": 4.39, "r²SCAN": 4.4, "PBEsol": 3.87, "LDA": 3.86, "HSE06": 5.53}}, "monoclinic (P2₁/c)": {"search": "PET-MAD relaxed 67 starts, of which 67 kept this phase, and r²SCAN+rVV10 refined 3.", "r²SCAN+rVV10": {"a_b_c_A": [5.344, 5.145, 5.125], "angles_deg": [90.0, 90.0, 99.6], "volume_per_cation_site_A3": 34.74, "by_element": {"Ga": {"coordination": 5.5, "bond_A": 2.005, "bader_charge_e": 2.03}, "Hf": {"coordination": 6.5, "bond_A": 2.117, "bader_charge_e": 2.72}, "Zr": {"coordination": 6.5, "bond_A": 2.132, "bader_charge_e": 2.68}, "P": {"coordination": 4.0, "bond_A": 1.557, "bader_charge_e": 3.86}, "O": {"coordination": 3.2, "bond_A": 2.086, "bader_charge_e": -1.36}}}, "r²SCAN": {"a_b_c_A": [5.359, 5.16, 5.136], "angles_deg": [90.0, 90.0, 99.6]}, "PBEsol": {"a_b_c_A": [5.328, 5.139, 5.134], "angles_deg": [90.0, 90.0, 99.9]}, "LDA": {"a_b_c_A": [5.277, 5.094, 5.1], "angles_deg": [90.0, 90.0, 99.9]}, "gap_eV": {"r²SCAN+rVV10": 4.27, "r²SCAN": 4.29, "PBEsol": 3.69, "LDA": 3.65, "HSE06": 5.38}, "last_filled_and_first_empty_levels'_shifts_from_the_polar_phase_eV": {"HSE06": [0.02, -0.13]}}, "antipolar orthorhombic (Pbca)": {"search": "PET-MAD relaxed 51 starts, of which 51 kept this phase, and r²SCAN+rVV10 refined 2.", "r²SCAN+rVV10": {"a_b_c_A": [5.238, 5.011, 5.073], "volume_per_cation_site_A3": 33.29, "by_element": {"Ga": {"coordination": 5.6, "bond_A": 2.026, "bader_charge_e": 2.02}, "Hf": {"coordination": 6.7, "bond_A": 2.129, "bader_charge_e": 2.73}, "Zr": {"coordination": 6.7, "bond_A": 2.142, "bader_charge_e": 2.69}, "P": {"coordination": 3.9, "bond_A": 1.559, "bader_charge_e": 3.83}, "O": {"coordination": 3.2, "bond_A": 2.093, "bader_charge_e": -1.36}}}, "r²SCAN": {"a_b_c_A": [5.25, 5.026, 5.087]}, "PBEsol": {"a_b_c_A": [5.232, 5.006, 5.067]}, "LDA": {"a_b_c_A": [5.19, 4.966, 5.024]}, "gap_eV": {"r²SCAN+rVV10": 4.29, "r²SCAN": 4.3, "PBEsol": 3.77, "LDA": 3.77, "HSE06": 5.43}, "last_filled_and_first_empty_levels'_shifts_from_the_polar_phase_eV": {"HSE06": [-0.03, -0.13]}}, "tetragonal (P4₂/nmc)": {"search": "PET-MAD relaxed 51 starts, of which 51 kept this phase, and r²SCAN+rVV10 refined 6.", "r²SCAN+rVV10": {"a_b_c_A": [5.19, 5.056, 5.062], "volume_per_cation_site_A3": 33.2, "by_element": {"Ga": {"coordination": 4.7, "bond_A": 1.952, "bader_charge_e": 2.0}, "Hf": {"coordination": 6.4, "bond_A": 2.125, "bader_charge_e": 2.74}, "Zr": {"coordination": 6.6, "bond_A": 2.142, "bader_charge_e": 2.7}, "P": {"coordination": 4.0, "bond_A": 1.564, "bader_charge_e": 3.86}, "O": {"coordination": 3.1, "bond_A": 2.092, "bader_charge_e": -1.37}}, "rms_shift_from_the_pure_phase_A": 0.23, "share_of_Hf_and_Zr_with_eight_bonds_of_those_that_vacancies_allow": 0.77}, "r²SCAN": {"a_b_c_A": [5.214, 5.068, 5.076]}, "PBEsol": {"a_b_c_A": [5.174, 5.052, 5.06]}, "LDA": {"a_b_c_A": [5.098, 5.011, 5.02]}, "gap_eV": {"r²SCAN+rVV10": 4.75, "r²SCAN": 4.74, "PBEsol": 4.19, "LDA": 4.19, "HSE06": 5.91}, "last_filled_and_first_empty_levels'_shifts_from_the_polar_phase_eV": {"HSE06": [-0.21, 0.17]}}, "non-polar orthorhombic (Pbcn)": {"search": "PET-MAD relaxed 51 starts, of which 49 kept this phase, and r²SCAN+rVV10 refined 2.", "not_found": "In r²SCAN+rVV10 it relaxed to a structure nearer to the tetragonal phase. It ended 0.23 Å rms from the pure tetragonal phase, with 0 atoms over 0.7 Å from its sites, and 8% of the way to the antipolar phase. That end lies at -28.8 meV per formula unit from the polar phase."}}, "r²SCAN+rVV10_structure_of_the_polar_phase": {"cell_A": [[10.53, 0.0, 0.0], [0.0, 10.07, 0.0], [0.0, 0.0, 10.128]], "fractional_positions": {"Ga": "0.0209 0.9986 0.0090", "Hf": "0.0177 0.0107 0.4988; 0.9851 0.2406 0.7556; 0.0050 0.5152 0.5045; 0.9847 0.7486 0.2481; 0.2705 0.2291 0.5084; 0.2530 0.7359 0.4862; 0.4929 0.2462 0.2544; 0.4827 0.2422 0.7510; 0.5187 0.5138 0.9922; 0.5244 0.4971 0.5056; 0.4850 0.7458 0.2374; 0.7310 0.0142 0.7498; 0.7706 0.2471 0.9986; 0.7703 0.2412 0.4999; 0.7662 0.7515 0.9976", "Zr": "0.9855 0.2402 0.2492; 0.0201 0.5246 0.0030; 0.9844 0.7521 0.7537; 0.2331 0.0143 0.2467; 0.2333 0.9995 0.7564; 0.2600 0.2451 0.9958; 0.2321 0.5082 0.7437; 0.2654 0.7405 0.9976; 0.5093 0.0110 0.9972; 0.5131 0.0016 0.4930; 0.4796 0.7404 0.7368; 0.7388 0.0120 0.2409; 0.7335 0.5127 0.2471; 0.7398 0.5117 0.7525; 0.7622 0.7507 0.5018", "P": "0.2312 0.4578 0.2874", "O": "0.1419 0.1688 0.1384; 0.1186 0.1503 0.3844; 0.1380 0.1433 0.6350; 0.1039 0.1386 0.8881; 0.1015 0.4434 0.2100; 0.1895 0.4065 0.4281; 0.0674 0.4068 0.6731; 0.1825 0.4149 0.9320; 0.1189 0.6779 0.1135; 0.0919 0.6551 0.3883; 0.1344 0.6432 0.6241; 0.1162 0.6437 0.8688; 0.0631 0.9273 0.1841; 0.1808 0.9108 0.4237; 0.0668 0.9104 0.6719; 0.1770 0.9088 0.9295; 0.3882 0.1271 0.1252; 0.3683 0.1038 0.3754; 0.3872 0.1034 0.6256; 0.3579 0.1143 0.8737; 0.3163 0.3606 0.2087; 0.4349 0.3357 0.4364; 0.3178 0.3393 0.6787; 0.4305 0.3463 0.9294; 0.4017 0.6285 0.1010; 0.3099 0.5838 0.3256; 0.3805 0.6032 0.5976; 0.3673 0.6070 0.8585; 0.3226 0.8562 0.1662; 0.4243 0.8272 0.4179; 0.3119 0.8377 0.6649; 0.4257 0.8543 0.9058; 0.6404 0.1499 0.1243; 0.6177 0.1429 0.3735; 0.6345 0.1460 0.6228; 0.6061 0.1451 0.8747; 0.5682 0.4099 0.1722; 0.6836 0.4030 0.4238; 0.5694 0.4101 0.6840; 0.6865 0.4139 0.9279; 0.6412 0.6484 0.1220; 0.5943 0.6325 0.3685; 0.6360 0.6396 0.6210; 0.6156 0.6514 0.8705; 0.5684 0.9117 0.1709; 0.6754 0.9060 0.4152; 0.5689 0.9054 0.6663; 0.6788 0.9148 0.9255; 0.8933 0.1078 0.1101; 0.8690 0.1125 0.3666; 0.8872 0.1091 0.6194; 0.8484 0.1285 0.8600; 0.8317 0.3477 0.1749; 0.9342 0.3466 0.4243; 0.8204 0.3473 0.6718; 0.9368 0.3527 0.9292; 0.8849 0.6074 0.1300; 0.8525 0.6135 0.3793; 0.8856 0.6137 0.6290; 0.8674 0.6168 0.8793; 0.8172 0.8434 0.1747; 0.9247 0.8534 0.4266; 0.8152 0.8469 0.6785; 0.9299 0.8577 0.9277"}}, "run_times": ["one phase's search with PET-MAD, and its r²SCAN+rVV10 relaxations in our DFT code, 20 runs (96 atoms): 172 to 1,169 s each on 8 vCPUs (AMD EPYC 9755, Intel Xeon).", "tighter r²SCAN+rVV10 relaxations of the phases in our DFT code, 12 runs (96 atoms): 63 to 124 s each on 8 vCPUs (AMD EPYC 9755, Intel Xeon 6975P-C).", "r²SCAN+rVV10 single points in our DFT code, with a search for lower electronic states and Bader charges (96 atoms): 1,972 s on 8 vCPUs (AMD EPYC 9755).", "the phases, bands and saddle relaxed again in r²SCAN, in our DFT code, with steps from PET-MAD (96 atoms): 2,700 s on 8 vCPUs (AMD EPYC 9755).", "tighter r²SCAN relaxations of the phases in our DFT code (96 atoms): 373 s on 8 vCPUs (AMD EPYC 9755).", "r²SCAN single points in our DFT code, with a search for lower electronic states (96 atoms): 829 s on 8 vCPUs (AMD EPYC 9755).", "the phases, bands and saddle relaxed again in PBEsol, in our DFT code, with steps from PET-MAD (96 atoms): 2,567 s on 8 vCPUs (AMD EPYC 9755).", "tighter PBEsol relaxations of the phases in our DFT code (96 atoms): 234 s on 8 vCPUs (AMD EPYC 9755).", "PBEsol single points in our DFT code, with a search for lower electronic states (96 atoms): 195 s on 8 vCPUs (AMD EPYC 9755).", "the phases, bands and saddle relaxed again in LDA, in our DFT code, with steps from PET-MAD (96 atoms): 3,469 s on 8 vCPUs (AMD EPYC 9755).", "tighter LDA relaxations of the phases in our DFT code (96 atoms): 285 s on 8 vCPUs (AMD EPYC 9755).", "LDA single points in our DFT code, with a search for lower electronic states (96 atoms): 249 s on 8 vCPUs (AMD EPYC 9755).", "HSE06 single points in our DFT code, with a search for lower electronic states, 2 runs (96 atoms): 66 to 77 s each on one H100.", "r²SCAN+rVV10 single points in our DFT code, with a search for lower electronic states, 3 runs (96 atoms): 184 to 318 s each on 8 vCPUs (AMD EPYC 9755)."]}